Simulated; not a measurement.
{"step": "CHOH* → HCO* + H*", "face": "tetragonal MoSi₂(112)", "about": "Part of a network of reactions for the thermal atomic layer deposition of MoSi2 on itself. The slab was cut from the crystal at rev-vdW-DF2's lattice (a = 3.215, c = 7.867 Å), and is 8.3 Å thick, with its lowest 57% of atoms held and Si outermost. In rev-vdW-DF2 it had the lowest surface energy of 19 endings of 9 low-index faces that aren't polar, each in its smallest cell, at chemical potentials midway between those of the film's equilibria with its two neighbouring solids. In rev-vdW-DF2's tests of this slab with Cl, CO and an adatom, a finer k-mesh than the energies' moved an energy of adsorption by up to 0.02 eV (1.8%), a wider cell (where the site was the same) by 0.03 eV (2.3%), and more held layers by 0.09 eV (7.4%), where the percentages are of those energies' mean size. Its outer atoms shift off their symmetric places, in patterns that lie within 0.02 eV a cell of one another. The film is taken to be this form of the crystal, though it may grow in another, or be amorphous.", "method": "Plane-wave PAW DFT in our DFT code. rev-vdW-DF2 made the structures and vibrations, from starts that learned potentials proposed, and r²SCAN+rVV10, optB88-vdW and RPBE are single points on those structures. optB88-vdW is close kin to rev-vdW-DF2, so their agreement shows little, and RPBE has no dispersion, so it binds large fragments too weakly. A star marks what is adsorbed. Each fragment is alone in its cell on a clean face, where a film that grows is crowded and rough. Energies are electronic, with no zero-point energy unless they say so. The slab is Mo24Si60, with its lowest 48 atoms held, in a cell of 1.24 nm² by 25 Å, with a dipole correction. Its k-mesh is 2×2 shifted for structures and 3×3 for energies, which are extrapolated from a Gaussian smearing of 0.2 eV. Each energy had a search for lower electronic states. rev-vdW-DF2's also tested for a magnet, and the other methods have spin only where it found one. Wavenumbers are with the slab held still, so by the reduced mass the stretch of a bond to one of its atoms is too low, by up to about half where that atom is much the lighter. Reactants and products are each at their lowest found, and apart, from runs that aren't among those timed here. Atoms count as bonded within 1.22 times the sum of their covalent radii plus 0.1 Å, and hollows of different stacking aren't told apart.", "search": "The learned potential PET-MAD began 18 scans and 40 guesses with the bonds half made, and refined the lowest, which it also tried at 24 other places. Another learned potential climbed from 32 copies of the lowest tops. DFT tried 3 of the lowest paths, and a lower one may exist. Moves between sites and conformers are taken to be faster than the step. One calculator jumped between all these structures, which is the likely cause of any warning on its trajectory's energy.", "known_errors": ["Against 15 barriers of small molecules on Ru, Rh, Ir and NiAl, derived from measurements (three are those of functionals that match molecular beams, one of them RPBE), the mean absolute error was 0.41 eV (46% of the mean size) in rev-vdW-DF2, 0.50 (55%) in r²SCAN+rVV10, 0.35 (39%) in optB88-vdW and 0.16 (18%) in RPBE. On average rev-vdW-DF2 put the 7 from the gas 0.56 eV (77%) too low, the 5 splittings on the surface 0.29 eV (31%) too low and the 3 recombinations 0.28 eV (22%) too high. In rev-vdW-DF2, 29 differences between them of over 0.2 eV (0.87 on average) were 58% off, and 86% had the right sign. So rev-vdW-DF2 missed our pass mark (0.2 eV and 25%, with differences under 50% off and 85% right in sign). RPBE met it. Trends between faces are barely tested. No measured case had a halogen, a precursor or a large ligand, or was on Mo or a silicide.", "A random 162 steps were searched again on PET-MAD alone, about three times as hard and from another seed. In rev-vdW-DF2 its top was over 0.1 eV lower (about 14% of a typical barrier) in 24, and that much higher in 11. Only 10 of the lower ones were converged saddles that lead to the products, and those were at most 0.5 eV lower.", "As a test of the program alone, VASP made r²SCAN+rVV10 single points on the same structures for 1099 steps of smaller fragments without spin. Its barriers differed from our DFT code's by a mean 0.004 eV (0.6% of their mean size), and by at most 0.03."], "outcome": "The top is a saddle that was converged on DFT's forces, with a negative curvature along its mode. DFT relaxations from its two sides gave the structures before and after it. Those could stop at 0.05 eV/Å, so either may be a shelf and no true minimum.", "top_above_the_reactants_eV": {"rev-vdW-DF2": 0.85, "r²SCAN+rVV10": 0.93, "optB88-vdW": 0.86, "RPBE": 0.77, "range": "0.16 eV, 19% of their mean size (0.08 eV without RPBE)"}, "reaction_energy_eV": {"rev-vdW-DF2": -0.58, "r²SCAN+rVV10": -0.64, "optB88-vdW": -0.64, "RPBE": -0.49, "range": "0.15 eV, 26% of their mean size (0.06 eV without RPBE)", "signs": "agree"}, "rates": {"about": "By transition-state theory, at kT/h over the highest in free energy of the top and the two sides, with no tunnelling, diffusion or count of equivalent paths. Where two fragments meet, a constant is per site, and is to be multiplied by both coverages. The adsorbate's atoms vibrate harmonically on a rigid slab, with imaginary modes and those under 50 cm⁻¹ raised to that, which understates the entropy of what is loosely bound.", "°C": [200, 300, 400], "forward": {"rev-vdW-DF2_zero_point_change_to_the_top_eV": -0.18, "rev-vdW-DF2_prefactor_over_the_top_at_300_°C_per_s": "2.3e+13", "log10_rate_constant_per_s": {"rev-vdW-DF2": [6.2, 7.5, 8.4], "r²SCAN+rVV10": [5.3, 6.8, 7.8], "optB88-vdW": [6.1, 7.4, 8.4], "RPBE": [7.1, 8.2, 9.0], "range": [1.8, 1.4, 1.2], "range_without_RPBE": [0.9, 0.7, 0.6]}}, "backward": {"rev-vdW-DF2_zero_point_change_to_the_top_eV": -0.07, "rev-vdW-DF2_prefactor_over_the_top_at_300_°C_per_s": "5.8e+13", "log10_rate_constant_per_s": {"rev-vdW-DF2": [-0.7, 1.9, 3.7], "r²SCAN+rVV10": [-2.3, 0.6, 2.6], "optB88-vdW": [-1.5, 1.2, 3.1], "RPBE": [1.0, 3.3, 4.9], "range": [3.3, 2.7, 2.3], "range_without_RPBE": [1.6, 1.3, 1.1]}}}, "in_rev-vdW-DF2": {"apart": {"CHOH*": "C to 2 Si", "HCO*": "C to 1 Mo and 2 Si; O to 1 Si", "H*": "H to 1 Si"}, "along_the_path": {"before": {"eV_against_the_top_on_the_structures_mesh": -0.85, "parting_O3–H4_Å": 0.98, "bonded": "C to 2 Si"}, "top": {"eV_against_the_top_on_the_structures_mesh": 0.0, "parting_O3–H4_Å": 1.33, "bonded": "C to 1 Si; H to 1 Mo"}, "after": {"eV_against_the_top_on_the_structures_mesh": -0.59, "parting_O3–H4_Å": 2.51, "bonded": "C to 1 Si; H to 1 Mo and 1 Si"}}, "at_the_top": {"bonds_to_the_slab_Å": {"C1–Si(s)": [1.89], "H4–Mo(s)": [2.1]}, "own_bonds_Å": {"C1–H2": 1.1, "C1–O3": 1.26}, "bader_charge_e": -0.62, "bader_charges_e": {"C1": 0.17, "H2": 0.07, "O3": -1.02, "H4": 0.15}, "work_function_eV": {"clean": 4.58, "with_it": 4.45}, "d_band_centre_of_the_bonded_atoms_when_clean_eV": -0.28, "largest_move_of_a_slab_atom_Å": 0.12, "wavenumbers_cm-1": "1284i 39 163 241 364 577 727 858 1124 1239 1466 2962", "structure_Å": "C1 0.00 0.00 1.85; H2 -0.31 -0.68 2.66; O3 0.91 0.84 2.12; H4 1.05 1.41 0.92; Si(s) -0.56 0.04 0.05; Mo(s) 0.90 1.78 -1.14"}}, "doubts": ["Some of these results are doubtful; see the notes after them."], "notes_on_the_results": {"doubts": ["CHOH* moves distant atoms of the slab by up to 0.43 Å, so its energy may include a change of the face itself."]}, "run_times": ["a search for a fragment's poses with the learned potential PET-MAD (88 atoms): 164 s on 16 vCPUs (AMD EPYC).", "a search for a step's saddles with the learned potential PET-MAD (88 atoms): 1,207 s on 16 vCPUs (AMD EPYC).", "rev-vdW-DF2 search for a saddle and its ends in our DFT code, with the learned potential PET-MAD choosing the steps, 2 runs (88 atoms): 471 to 785 s each on 16 vCPUs (AMD EPYC).", "rev-vdW-DF2 relaxation of a slab in our DFT code (84 atoms): 23 s on 16 vCPUs (AMD EPYC).", "rev-vdW-DF2 single point on a slab in our DFT code, with a search for lower electronic states, 3 runs (84 to 88 atoms): 16 to 254 s each on 16 vCPUs (AMD EPYC).", "r²SCAN+rVV10 single point on a slab in our DFT code, with a search for lower electronic states, 2 runs (84 to 88 atoms): 92 to 122 s each on 16 vCPUs (AMD EPYC).", "optB88-vdW single point on a slab in our DFT code, with a search for lower electronic states, 2 runs (84 to 88 atoms): 29 to 51 s each on 16 vCPUs (AMD EPYC).", "RPBE single point on a slab in our DFT code, with a search for lower electronic states, 2 runs (84 to 88 atoms): 41 to 95 s each on 16 vCPUs (AMD EPYC, Intel Xeon).", "searches for saddles and their ends with a learned potential, and not DFT (88 atoms): 19 s on one shared H100.", "rev-vdW-DF2 force constants of an adsorbate by finite differences in our DFT code (88 atoms): 311 s on 16 vCPUs (AMD EPYC)."]}